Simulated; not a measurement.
{"formula": "CuAuAl2Te4", "space_group": "Pmn2_1", "property": "Mössbauer parameters", "of": {"nucleus": "197Au"}, "method": {"name": "r²SCAN+rVV10", "program": "dft", "known_error": "Those of linear gold(I) were 11 to 38% too small, and those of square-planar gold(III) up to 1.9 mm/s off, most of all where the measured one is near zero."}, "notes": ["Spin–orbit coupling is left out, which can move the gradients at and beside Au and Te. In our tests it moved some heavy elements' by next to nothing, and Bi's in Bi₂Se₃ by over half.", "The remaining notes are on the crystal's structure and ground state.", "r²SCAN+rVV10 puts Cu's and Ag's filled d levels too high, so such a compound's gap is typically 0.6 to 1.1 eV too narrow, and can close.", "With spin–orbit coupling a gap in r²SCAN+rVV10 is usually too narrow, so it needn't be nearer the real one than the gap without."], "structure": {"cell": {"a": 8.511, "b": 7.453, "c": 7.118}, "sites": [["Cu", "2a", 0, 0.1782, 0], ["Au", "2a", 0, 0.8231, 0.4884], ["Al", "4b", 0.2493, 0.3393, 0.5106], ["Te", "2a", 0, 0.1682, 0.6412], ["Te", "2a", 0, 0.8488, 0.1133], ["Te", "4b", 0.24, 0.3331, 0.14]], "relaxed_in": "r²SCAN+rVV10", "starting_structure": "a calculated one from the Alexandria database"}, "values": {"sites": {"Au": {"isomer_shift_mm_per_s": null, "quadrupole_splitting_mm_per_s": -0.93, "Vzz_1e21_V_per_m2": -8.13, "asymmetry": 0.7, "Vzz_axis": "at 13° to its shortest bond (to Te)"}}}, "ground_state": {"method": "r²SCAN+rVV10", "program": "dft", "energy_above_hull_meV_per_atom": 35, "magnetic_order": "none"}, "notes_on_the_results": {"notes": ["The parameters are for atoms at rest. Velocities are for the γ ray of 77.3 keV. The splitting has the sign of eQVzz, for the ground level's tabulated quadrupole moment Q of +547 mb (Stone, IAEA, INDC(NDS)-0833, 2021).", "At Au the isomer shift comes out as −0.87 mm/s.", "By Löwdin's projections in the DFT code, Au's d orbitals hold 9.82 electrons, and dxy + dx²−y² − (dxz + dyz)/2 − dz² is +0.01, with z along the axis of Vzz. These counts move charge from anions to cations, so they compare only between sites with like neighbours, and to about 0.03 electron. A positive imbalance makes Vzz more positive, but uneven p orbitals, which aren't counted, often outweigh it.", "The isomer shift is against a source in Pt, from the density at the nucleus by a straight line that is fitted to the measured shifts of 12 sites. It misses those by nearly a fifth of their range, so the shift isn't given as a value."]}, "run_times": {"this_property": ["r²SCAN+rVV10 single point with electric field gradients (16 atoms, 96 k-points): 1.8 min on 4 vCPUs (Intel Xeon).", "r²SCAN+rVV10 single point (16 atoms, 96 k-points): 27 s on 16 vCPUs (AMD EPYC).", "Together these used 15 vCPU-minutes."]}}